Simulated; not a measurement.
{"material": "amorphous As₃₀Ge₂₀Sn₁₅Te₃₅", "nominal_atomic_percent": {"As": 30.0, "Ge": 20.0, "Sn": 15.0, "Te": 35.0}, "how_its_cells_were_made": "A learned potential (a NEP) cooled 6 melts of about 100 atoms (starting temperature 1200 K) at 0.7 K/ps, under 0.3 GPa, and another, PET-MAD, annealed them. VASP, in r²SCAN+rVV10 without spin, then relaxed each glass's atoms and volume at 0 K. The melts were cooled under a load, which was chosen to bring six trial glasses near their measured densities. So fast a quench leaves more disorder than a real glass has, and the composition may really crystallise or unmix.", "cell": "Number 3 of 6. One cell's values scatter about the glass's.", "atoms_in_the_cell": {"As": 30, "Ge": 20, "Sn": 15, "Te": 35}, "structure": {"method": "A learned potential's quench, last relaxed in r²SCAN+rVV10 by our DFT code.", "cubic_cell_side_angstrom": 14.453, "positions_angstrom": {"As": [[13.6, 6.57, 3.34], [3.35, 11.4, 0.5], [6.27, 9.91, 3.29], [3.73, 12.53, 8.79], [13.39, 1.05, 13.42], [13.58, 11.31, 13.51], [9.34, 3.07, 4.48], [9.4, 1.99, 9.29], [6.39, 2.73, 7.43], [1.61, 6.64, 3.1], [11.71, 7.7, 8.6], [5.75, 14.09, 5.51], [10.16, 5.78, 11.78], [10.52, 3.8, 7.92], [6.92, 12.15, 6.48], [6.74, 1.03, 1.91], [12.23, 6.41, 6.6], [11.71, 2.0, 11.88], [5.48, 2.99, 10.91], [5.42, 14.1, 9.69], [2.08, 13.54, 0.5], [7.7, 3.73, 10.03], [12.37, 13.19, 2.25], [7.91, 0.78, 7.68], [8.51, 8.38, 5.36], [4.53, 1.87, 8.91], [5.14, 2.37, 5.36], [8.73, 4.57, 6.37], [13.51, 8.11, 5.34], [8.17, 4.45, 12.32]], "Ge": [[1.49, 6.14, 0.7], [5.04, 12.01, 13.24], [9.41, 0.93, 5.67], [5.23, 11.79, 2.06], [5.11, 14.0, 3.11], [12.75, 4.89, 0.34], [13.29, 8.53, 1.86], [12.33, 3.12, 5.6], [4.31, 4.38, 1.66], [12.1, 4.34, 12.41], [10.17, 5.9, 9.31], [10.07, 6.45, 5.42], [13.83, 2.56, 9.36], [14.41, 12.34, 1.13], [8.93, 11.42, 5.06], [12.47, 13.34, 12.74], [3.6, 13.37, 6.5], [5.42, 10.5, 5.51], [12.31, 0.98, 1.25], [6.99, 2.74, 3.71]], "Sn": [[10.35, 8.34, 13.18], [2.34, 9.18, 12.67], [13.95, 14.04, 4.46], [1.1, 13.78, 9.06], [9.43, 12.77, 10.43], [2.15, 3.94, 3.43], [2.16, 9.62, 7.62], [6.72, 6.75, 11.54], [9.02, 8.25, 2.58], [6.1, 11.02, 9.08], [9.21, 1.5, 12.98], [9.56, 9.21, 7.98], [13.57, 10.21, 10.15], [6.0, 6.6, 5.04], [1.88, 4.81, 11.71]], "Te": [[0.73, 10.2, 2.49], [11.9, 0.57, 6.54], [9.99, 13.07, 13.4], [4.53, 5.31, 10.07], [2.59, 0.23, 2.84], [0.13, 3.66, 6.91], [11.15, 10.0, 1.91], [7.78, 6.86, 8.65], [9.19, 9.87, 10.85], [5.04, 9.85, 11.74], [1.58, 8.14, 10.1], [10.51, 11.8, 7.21], [13.87, 7.39, 13.93], [9.14, 13.72, 3.67], [1.25, 7.22, 6.41], [4.27, 8.18, 3.27], [4.41, 14.3, 12.11], [1.13, 11.77, 11.87], [14.32, 11.35, 7.56], [3.92, 6.18, 14.12], [1.65, 2.02, 10.81], [7.14, 12.07, 0.31], [10.48, 5.84, 2.94], [6.72, 5.08, 2.54], [13.71, 2.25, 3.2], [0.78, 3.71, 0.02], [1.88, 0.86, 6.6], [12.34, 13.21, 10.15], [7.81, 7.83, 14.41], [13.58, 5.12, 10.33], [5.06, 8.7, 7.45], [3.85, 4.68, 5.74], [10.13, 2.33, 1.12], [2.97, 11.3, 5.02], [5.15, 2.33, 0.26]]}}, "density": {"method": "The volume that VASP's r²SCAN+rVV10 gave after the learned potential's quench.", "known_error": "It was about 4% under the measured density in 32 chalcogenide glasses and films.", "g_per_cm3": 5.47}, "thermal_conductivity": {"method": "Calculated by the harmonic theory of Allen and Feldman, in r²SCAN+rVV10 without spin, by our plane-wave PAW DFT code. That relaxed the cell's atoms again at its volume, to 0.003 eV/Å, and found its force constants by perturbation theory, at 300 eV and Γ. They were interpolated to 4×4×4 wavevectors. The long-ranged forces of the Born charges are left out in this cell, where the filled and empty levels at that k-point, which may be a defect's, lie within 0.5 eV, and the levels there are smeared by 0.05 eV. A mode's diffusivity sums its couplings to the others by the heat flux, and we gave that sum's delta function a Gaussian's standard deviation of 0.35 meV, which is four spacings of the lower half of the modes. The modes have Bose–Einstein statistics, and the structure is frozen at every temperature. Anharmonicity, the long free paths of sound waves, any electrons' heat and a film's interfaces are left out.", "known_error": "It usually reads low, and it failed its check on changes. For about 35 chalcogenide glasses and films at room temperature, it gave a median of about 0.75 of the measured value, and 0.6 to 1.15 for eight in ten. Most bulk selenides read about 0.7, as did Ge₂Sb₂Te₅, the best-measured film, while one laboratory's films and two Te-rich glasses mostly read high. It followed the changes among bulk Ge–Ga–Se glasses, but among like tellurides it did worse than assuming none. Other temperatures are unchecked, and many such glasses soften or crystallise below 600 K.", "at_300_k_w_per_m_k": 0.145, "along_x_y_and_z_at_300_k_w_per_m_k": [0.14, 0.144, 0.153], "by_temperature_w_per_m_k": {"100 K": 0.135, "150 K": 0.141, "200 K": 0.144, "250 K": 0.145, "300 K": 0.145, "400 K": 0.146, "500 K": 0.146, "600 K": 0.147}}, "run_times": ["r²SCAN+rVV10 relaxation, perturbation theory and Allen–Feldman sums in our DFT code (100 atoms): 882 s on 16 vCPUs (AMD EPYC)."]}